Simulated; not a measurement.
{"formula": "HfCr5P3", "space_group": "P2_1/m", "property": "altermagnetism and spin splitting", "method": {"name": "r²SCAN", "program": "dft", "known_error": "Its classing of a given order agreed with a second analysis for all 137 antiferromagnets in our tests, so it is as sure as the calculated order and structure."}, "notes": ["These values belong to the calculated collinear order, which may well not be the real one, and another order would have others.", "The values leave out spin–orbit coupling.", "The remaining notes are on the crystal's structure and ground state.", "r²SCAN puts the magnetic metals Cr, Fe and Co too low in energy beside many of their compounds, so one that has been made can seem unstable, most of all where that element is among its competing phases.", "r²SCAN can give a metal moments that are too large, or that the real one lacks, and can choose the wrong order.", "r²SCAN's large moments on Cr made several metals' volumes over 5% too large in our tests."], "caution": "The crystal's structure or ground state is in some doubt; see the notes after the results.", "values": {"is_altermagnet": false, "largest_spin_moment_within_a_sphere_μB": 2.82}, "structure": {"cell": {"a": 7.163, "b": 3.618, "c": 9.405, "beta": 100.79}, "sites": [["Hf", "2e", 0.1931, 0.25, 0.2783], ["Cr", "2e", 0.0824, 0.25, 0.5836], ["Cr", "2e", 0.3753, 0.25, 0.0053], ["Cr", "2e", 0.4584, 0.25, 0.5812], ["Cr", "2e", 0.6863, 0.25, 0.2273], ["Cr", "2e", 0.8724, 0.25, 0.9943], ["P", "2e", 0.0893, 0.25, 0.8318], ["P", "2e", 0.5731, 0.25, 0.8279], ["P", "2e", 0.7499, 0.25, 0.4963]], "relaxed_in": "r²SCAN", "starting_structure": "a guess, made by putting other elements into another crystal's structure, and relaxing or resizing it with learned potentials"}, "ground_state": {"method": "r²SCAN", "program": "dft", "energy_above_hull_meV_per_atom": 20, "magnetic_order": "antiferromagnetic", "kind_of_order_is_decided_in_this_method": false}, "notes_on_the_results": {"notes": ["In the calculated order, spins are opposed in all of the Cr3–Cr3 pairs at 2.51 Å and in all of the Cr2–Cr5 pairs at 2.53 Å. An element's sites are numbered as they come in the structure. The real crystal's pattern can be another.", "It isn't an altermagnet, since an inversion takes one spin's atoms to the other's, which makes the two spins' bands the same at every k-point. None of the orders that were searched is one.", "The remaining notes are on the crystal's structure and ground state.", "The magnetic order is undecided, since the lowest states are too close to rank with confidence."]}}